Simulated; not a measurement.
{"material": "amorphous W₆₀Zr₄₀", "nominal_atomic_percent": {"W": 60.0, "Zr": 40.0}, "how_its_cells_were_made": "The learned potential PET-MAD-S 1.6 cooled 6 melts of about 100 atoms (starting temperature 2700 to 2900 K) at 22 to 23 K/ps, with its pressure corrected to DFT's, to 45% of their starting temperature, and then to 300 K in a few ps. VASP, in r²SCAN at one k-point, without spin, then relaxed each glass's atoms and volume at 0 K. So fast a quench leaves more disorder than a real glass has, and the composition may really crystallise or unmix.", "cell": "Number 5 of 6. One cell's values scatter about the glass's.", "atoms_in_the_cell": {"W": 60, "Zr": 40}, "structure": {"method": "A learned potential's quench, relaxed in r²SCAN by VASP.", "cubic_cell_side_angstrom": 12.403, "positions_angstrom": {"W": [[10.28, 1.4, 7.49], [4.68, 4.58, 5.47], [11.48, 1.47, 2.32], [8.91, 7.8, 5.56], [9.36, 4.92, 0.1], [2.95, 6.39, 6.35], [8.54, 7.41, 10.5], [5.82, 5.23, 3.04], [7.12, 5.94, 0.49], [3.97, 3.52, 10.71], [8.58, 4.84, 9.9], [6.9, 0.49, 4.64], [7.72, 10.53, 1.57], [6.97, 6.06, 5.54], [11.8, 3.77, 0.52], [9.58, 11.47, 3.48], [10.94, 6.26, 1.73], [9.95, 3.52, 2.69], [12.02, 10.81, 3.28], [6.13, 0.19, 2.09], [9.75, 8.76, 3.08], [3.24, 0.16, 7.2], [4.82, 6.96, 1.18], [6.76, 3.34, 11.19], [2.29, 8.5, 4.75], [4.89, 1.89, 6.16], [11.51, 3.14, 4.81], [7.11, 7.96, 2.5], [7.49, 0.7, 11.85], [5.23, 6.74, 7.45], [9.07, 9.35, 8.36], [0.59, 6.02, 5.6], [7.26, 3.24, 1.52], [8.55, 1.13, 2.33], [0.36, 11.32, 10.98], [3.46, 7.53, 9.18], [1.29, 3.82, 10.89], [5.84, 11.6, 7.04], [2.49, 8.07, 1.43], [3.51, 0.09, 1.6], [2.52, 10.49, 0.01], [10.68, 5.98, 4.75], [12.31, 1.41, 11.76], [1.63, 10.86, 5.95], [0.95, 5.97, 0.85], [7.54, 1.42, 7.0], [4.08, 8.61, 11.55], [0.24, 4.51, 3.03], [9.27, 7.98, 0.57], [0.84, 12.19, 1.18], [8.32, 2.19, 9.35], [7.73, 6.77, 8.1], [2.06, 10.36, 2.87], [7.69, 11.72, 8.83], [4.83, 4.37, 0.68], [5.0, 1.79, 0.16], [6.61, 8.58, 12.23], [6.94, 9.09, 6.85], [2.97, 5.85, 11.71], [9.45, 1.54, 4.91]], "Zr": [[10.63, 6.86, 7.95], [9.16, 4.3, 6.73], [11.86, 0.25, 5.54], [12.09, 3.96, 7.34], [4.57, 2.46, 3.18], [1.15, 8.28, 7.66], [7.02, 10.06, 4.3], [4.9, 7.65, 4.4], [6.31, 3.97, 7.99], [0.73, 1.15, 8.59], [9.59, 2.12, 12.26], [8.38, 10.32, 11.19], [1.34, 8.24, 10.82], [2.91, 5.51, 3.15], [3.26, 3.22, 8.07], [10.93, 9.1, 10.43], [11.06, 3.3, 9.92], [1.57, 5.56, 8.81], [10.43, 11.51, 0.72], [2.12, 2.84, 1.16], [10.3, 0.04, 9.97], [9.07, 11.29, 6.3], [1.68, 0.81, 3.78], [3.96, 9.38, 6.78], [5.36, 1.18, 9.32], [4.82, 9.81, 1.93], [0.24, 7.62, 3.33], [2.68, 0.87, 11.08], [6.02, 9.14, 9.38], [8.56, 5.8, 3.02], [5.68, 6.12, 10.47], [4.21, 11.72, 4.51], [12.24, 9.08, 0.85], [11.42, 9.14, 5.63], [2.86, 10.66, 9.34], [11.48, 6.19, 11.06], [5.35, 11.38, 11.7], [2.09, 3.42, 5.34], [11.97, 10.76, 8.09], [7.21, 3.25, 4.62]]}}, "density": {"method": "The volume that VASP's r²SCAN gave after the learned potential's quench.", "known_error": "Against 31 measured amorphous metals it was 3% high on average, and its root-mean-square error in a change was 9%.", "g_per_cm3": 12.8}, "resistivity": {"method": "Calculated by the Kubo–Greenwood formula, in r²SCAN without spin, by our plane-wave PAW DFT code, at 500 eV on a shifted 3×3×3 mesh. The formula's delta function is broadened to a half-width of 0.1 eV at 1/e of its height. The conductivity is averaged over the axes. The structure is VASP's relaxed one, with no thermal motion, so the temperature enters only by the Fermi function. Spin–orbit coupling, localisation beyond the cell, and a real sample's impurities, voids and surfaces are left out.", "known_error": "It narrowly missed our bar on 93 measured amorphous metals with under 40% of Mn, Fe and Co. It was about 10% low on average, and the root-mean-square error of the logarithm was 26% (32% among films), against 53% for one constant. By a split made afterwards, the 71 that are based on transition metals give 21% against 28%, with 83% of clearly different pairs in the right order, where our bar is 85%. All ten that measure over 300 µΩ cm came out at 0.4 to 0.7 of that. Only one of the 93 held nitrogen, and none was a boride or phosphide of an early transition metal.", "at_300_k_microohm_cm": 158.0, "at_other_broadenings_microohm_cm": {"0.05 eV": 163.0, "0.2 eV": 152.0, "0.4 eV": 145.0}, "notes_on_the_results": {"cautions": ["Among the checked alloys that were calculated at 100 to 200 µΩ cm, one constant did as well as this method (22%), so a small difference from another such alloy may not be real."]}}, "density_of_states": {"method": "Our sums over the same levels, in r²SCAN without spin, by our plane-wave PAW DFT code, each broadened by exp(−x²/s²) with s = 0.15 eV, and counting both spins.", "known_error": "It wasn't checked against measurements. A measured Sommerfeld coefficient is larger than the bare one, by the electrons' coupling to vibrations and spins.", "at_the_fermi_level_per_ev_and_atom": 0.81}, "run_times": ["r²SCAN ground state and Kubo–Greenwood sums in our DFT code (100 atoms): 399 s on 16 vCPUs (AMD EPYC)."]}